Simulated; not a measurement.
{"formula": "TmCuSi", "space_group": "P6_3/mmc", "property": "band gap", "method": {"name": "HSE06, without phonons or spin–orbit coupling", "program": "our DFT code", "known_error": "In our tests HSE06 closed several narrow gaps, of up to 0.3 eV, and an optical one of 0.75 eV. A zero can also be false where the real crystal has a lower symmetry."}, "notes": ["The remaining notes are on the crystal's structure and ground state.", "Tm is calculated as trivalent, with its 4f electrons held in the core, so their moment and levels are left out. Its PAW file is pslibrary's, regenerated with an added f projector that was set by agreement with VASP."], "values": {"band_gap_eV": 0.0}, "structure": {"cell": {"a": 4.075, "c": 7.395}, "sites": [["Tm", "2a", 0, 0, 0], ["Cu", "2c", "1/3", "2/3", 0.25], ["Si", "2d", "1/3", "2/3", 0.75]], "relaxed_in": "r²SCAN", "starting_structure": "a measured one from the Crystallography Open Database"}, "ground_state": {"method": "r²SCAN", "program": "our DFT code", "energy_above_hull_meV_per_atom": 0, "band_gap_eV": 0.0, "magnetic_order_without_4f_moments": "none"}, "run_times": {"this_property": ["Our DFT code, HSE06 single point with band energies (6 atoms, 196 k-points, bands at 4 k-points): 66 s on 16 vCPUs (AMD EPYC)."]}}